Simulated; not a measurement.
{"formula": "Ti2Cu", "space_group": "I4/mmm", "property": "phonon spectrum", "method": {"name": "harmonic phonons by finite displacements in r²SCAN", "program": "The DFT code for the forces and phonopy 4.13 for the interpolation, with our own scripts for the force constants and sums", "known_error": "In our tests on crystals that r²SCAN makes metals without moments, the entropy at 298 K was typically 2% from the measured one and at worst 13% too low (13 crystals), the highest optical frequency at Γ, without any longitudinal shift, typically 4% and at worst 14% (14), and the zone's boundary wasn't tested."}, "notes": ["The force constants are from frozen waves at 10 distinct wavevectors, on a superlattice that is at least 8 Å across.", "The electrons are smeared by 0.15 eV, which weakens any anomaly that comes from the Fermi surface.", "On a superlattice under 10 Å across the displacements may be off by 5% or more, since it has few of the long waves on which they rest.", "The sums over the modes are given whether or not the crystal survives to each temperature, and leave out anharmonicity, thermal expansion and the electrons' part.", "The k-points can move a metal's low modes far: in our tests a denser mesh raised one by half in one metal, and made a large imaginary one real in another.", "An instability that the Fermi surface causes between the calculated wavevectors could be missed, as could a weak one to a uniform strain.", "The Debye temperature is that of a Debye spectrum with the same mean frequency, and can lie far from the usual one, which rests on the sound waves.", "The dispersion's lines are in the reciprocal axes of the conventional cell, and run from Γ up to the wave that doubles the primitive cell. A point with * is interpolated, which is least sure for the lowest branches, and can make a real mode imaginary. On a superlattice under 10 Å across, a low mode with * can be off by half or more, as one was in our test of HfVGe.", "Wavevectors q are in the reciprocal axes of the conventional cell."], "structure": {"cell": {"a": 2.922, "c": 10.681}, "sites": [["Ti", "4e", 0, 0, 0.3387], ["Cu", "2a", 0, 0, 0]], "relaxed_in": "r²SCAN", "starting_structure": "a calculated one from the Materials Project"}, "values": {"has_imaginary_modes": false, "highest_frequency_cm-1": 305, "optical_frequencies_at_gamma_cm-1": [165, 175, 175, 245, 245, 298], "frequencies_at_zone_boundary_cm-1": {"q = (1/2, 0, 1/2)": [61, 120, 142, 166, 174, 196, 222, 298, 300], "q = (1/2, 1/2, 0)": [112, 117, 129, 219, 245, 260, 266, 298, 305], "q = (0, 0, 1)": [113, 119, 119, 119, 119, 165, 248, 248, 283]}, "dispersion_cm-1": {"(ζ, 0, 0)": {"ζ = 0": [0, 0, 0, 165, 175, 175, 245, 245, 298], "ζ = 1/4*": [100, 111, 114, 124, 166, 200, 218, 285, 293], "ζ = 1/2": [88, 93, 142, 166, 175, 206, 218, 296, 303], "ζ = 3/4*": [76, 80, 128, 138, 184, 219, 220, 275, 281], "ζ = 1": [113, 119, 119, 119, 119, 165, 248, 248, 283]}, "(ζ, ζ, 0)": {"ζ = 0": [0, 0, 0, 165, 175, 175, 245, 245, 298], "ζ = 1/8*": [69, 74, 111, 132, 173, 178, 254, 257, 295], "ζ = 1/4": [93, 99, 116, 136, 206, 231, 265, 280, 287], "ζ = 3/8*": [108, 112, 120, 184, 244, 251, 270, 294, 295], "ζ = 1/2": [112, 117, 129, 219, 245, 260, 266, 298, 305]}, "(0, 0, ζ)": {"ζ = 0": [0, 0, 0, 165, 175, 175, 245, 245, 298], "ζ = 1/4*": [30, 30, 42, 165, 171, 171, 245, 245, 296], "ζ = 1/2": [61, 61, 78, 160, 160, 165, 247, 247, 292], "ζ = 3/4*": [91, 91, 104, 142, 142, 165, 248, 248, 286], "ζ = 1": [113, 119, 119, 119, 119, 165, 248, 248, 283]}}, "density_of_states": {"bin_width_cm-1": 20, "percent_of_modes": [0, 0, 0, 4, 8, 14, 8, 4, 8, 6, 6, 10, 7, 7, 16, 2]}, "mean_frequency_cm-1": 190, "mean_frequency_by_element_cm-1": {"Ti": 224, "Cu": 122}, "debye_temperature_of_the_mean_frequency_K": 365, "widest_gap_cm-1": 0, "zero_point_energy_meV_per_atom": 35.4, "vibrational_free_energy_meV_per_atom": {"50 K": 35, "100 K": 32, "200 K": 16, "298 K": -10, "600 K": -134, "1000 K": -357}, "vibrational_entropy_J_per_K_mol_atoms": {"50 K": 2.3, "100 K": 8.9, "200 K": 21.4, "298 K": 30.3, "600 K": 47.0, "1000 K": 59.6}, "isochoric_heat_capacity_J_per_K_mol_atoms": {"50 K": 5.6, "100 K": 14.1, "200 K": 21.1, "298 K": 23.1, "600 K": 24.5, "1000 K": 24.8}, "isochoric_specific_heat_at_298_K_J_per_g_K": 0.434, "mean_on_site_force_constant_N_per_m": {"Ti": 153, "Cu": 62}, "rms_displacement_along_one_axis_at_298_K_Å": {"Ti": 0.072, "Cu": 0.1}, "rms_displacement_along_one_axis_at_0_K_Å": {"Ti": 0.042, "Cu": 0.049}, "rms_displacement_by_axis_at_298_K_Å": {"Ti": {"c": 0.076, "perpendicular to c": 0.069}, "Cu": {"c": 0.1, "perpendicular to c": 0.099}}}, "ground_state": {"method": "r²SCAN", "program": "dft", "energy_above_hull_meV_per_atom": 0, "magnetic_order": "none"}, "notes_on_the_results": {"notes": ["The zone's boundary is listed only where a wave doubles the cell. The softest mode there has 73% of its kinetic energy on Cu and 27% on Ti. Cu moves furthest.", "The spectrum has no gap wider than 6 cm⁻¹."]}, "run_times": {"this_property": ["r²SCAN single point (3 atoms, 3,200 k-points): 8 s on 4 vCPUs (Intel Xeon).", "r²SCAN single point, 24 runs: from 22 s (3 atoms, 3,200 k-points) to 3.7 min (12 atoms, 800 k-points) on 16 vCPUs, summing to 36 min.", "phonopy, phonon spectrum and thermal properties from given force constants (3 atoms): 1 s on 4 vCPUs (Intel Xeon).", "phonopy, phonon density of states from given force constants (3 atoms): 1 s on 4 vCPUs (Intel Xeon).", "phonopy, phonon dispersion from given force constants (3 atoms): 1 s on 4 vCPUs (Intel Xeon).", "Together these used 9.6 vCPU-hours."]}}